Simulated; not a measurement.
{"title": "Further dissociation, on bare anatase TiO₂(101): first MoO₂Cl₂ dissociates at its bond to Cl; and in this step the fragment gives Cl to the face", "sort": "further dissociation", "process": "Steps of this sort occur in chemical vapour and atomic layer deposition. These molecules and this surface are one of many combinations that were calculated for comparison, and need not be a working process.", "equation": "MoO₂Cl* → MoO₂* + Cl*", "notation": "A star marks what is bound to the surface.", "surface": "bare anatase TiO₂(101), carrying the product of MoO₂Cl₂ → MoO₂Cl* + Cl*. Its Mo atom is bonded to two O of the face's own", "molecules": ["MoO₂Cl₂, dichlorodioxomolybdenum"], "series": [{"series": "on several surfaces: first MoO₂Cl₂ dissociates at its bond to Cl; and in this step the fragment gives Cl to the face", "what_changes": "the surface", "here": "bare anatase TiO₂(101)"}, {"series": "on bare anatase TiO₂(101): MoO₂Cl₂ loses one Cl after another, the first as it arrives from the gas", "what_changes": "the number of ligands already lost", "here": 1}], "method": {"slab": "The slab was cut from the bulk crystal, with 4 corrugated layers, of which the lowest is held. Its back is bare and relaxed. The cell has r²SCAN+rVV10's own lattice constants. For this record DFT relaxed all but the 36 held atoms of the slab's 149 (MoTi₄₈O₉₈Cl₂), in a periodic cell of 11.33 by 10.25 Å at 90° (1.16 nm²) that is 27.5 Å high.", "dft": "Plane-wave PAW DFT in our DFT code, with a cutoff of 540 eV (around which the plane waves fade out), the Γ point alone, Gaussian smearing of 0.01 eV and a dipole correction. Structures were converged on r²SCAN+rVV10's own forces, to 0.03 eV/Å unless a doubt says otherwise, by our optimiser, in which a learned potential only chooses the next point. Each energy is then a single point with a search for lower electronic states, magnetic ones included. The values in HSE06-D3(BJ), rev-vdW-DF2, RPBE and ωB97M-V are such single points on r²SCAN+rVV10's structures, and not those methods' own minima or saddles. RPBE has no dispersion term, so can put a state that dispersion binds, as it does a large adsorbed molecule, far too high.", "search": "Paths were searched with the potential PET-MAD (PET-MAD-S 1.6, learned from r²SCAN without spin), with D3(BJ) added. From 6 choices of reacting atoms it relaxed 196 poses with the bonds half made, tried to climb from 17 of them to saddles, and drove the bonds from 20 other starts, and found 26 paths, repeats included. The choices were of these sorts: towards a Ti atom bonded to one Cl and five O, with the Mo brought to an O atom bonded to three Ti; towards a Ti atom bonded to one Cl and five O, with the Mo brought to an O atom bonded to two Ti; towards a Ti atom bonded to five O, with the Mo brought to an O atom bonded to three Ti; towards a Ti atom bonded to five O, with the Mo brought to an O atom bonded to two Ti. A second learned potential made 134 further searches for saddles. The path that is given began as the second potential's proposal. 6 of the lowest paths were then tried in DFT. The record gives one that runs downhill from the gas if there is one, and otherwise the lowest, preferring those without side reactions. Each saddle has a negative curvature in DFT, and was followed down on both sides. A lower path, or another reaction altogether, may exist.", "zero_point_terms": "They are harmonic, from the vibrations of 10 atoms at and around the reacting bonds, with all the others held. Each is for r²SCAN+rVV10's own states, and needn't suit a method whose value is between others.", "warnings": "The optimiser's points go through the program's interface for dynamics, which can warn of a trajectory's energy whenever the search jumps to an unrelated structure. A real change of electronic state at a given structure shows against its single point, and is then listed as a doubt."}, "known_errors": ["This sort of step hasn't been checked against measurements. Where 17 of our saddles' energies from the gas were set against experiments, mostly for small molecules on silicon and metals, r²SCAN+rVV10 was off by 0.38 eV on average (70% of their mean size), and too low in 16. On the same structures the error was 0.30 eV (55%) in rev-vdW-DF2, 0.28 eV (51%) in RPBE.", "In 97 random steps of this kind, searched with one potential, a second search with twice the tries found a path more than 0.1 eV lower, or one with no barrier, in 16, where barriers averaged 0.9 eV. Three slower ones hadn't ended, and neither search can find a mechanism that wasn't among its routes.", "On our structures, mostly of non-metals, VASP's single points repeated 133 of r²SCAN+rVV10's barriers to 0.008 eV on average (1% of their mean size), and 159 reaction energies to 0.012 eV (1%). A finer k-mesh moved such values by under 0.01 eV on average (under 1%), and by 0.17 eV at most.", "Energies are electronic ones, extrapolated to no smearing, with no zero-point, thermal or entropy terms and no spin–orbit coupling. They hold for this slab and coverage, and the slab's size wasn't varied for this case."], "reacting_bonds": {"site_and_mechanism": "towards a Ti atom bonded to one Cl and five O, with the Mo brought to an O atom bonded to three Ti", "bonds_to_break": ["Mo145–Cl148"], "pairs_that_the_search_drew_together": ["Mo145–O121"]}, "outcome": "One saddle was found on the path.", "values": [{"quantity": "barrier", "definition": "The energy of the saddle less that of the surface before the step.", "eV": {"r²SCAN+rVV10": 0.93, "HSE06-D3(BJ)": 1.1, "rev-vdW-DF2": 0.98, "RPBE": 1.34, "ωB97M-V": 0.99}, "agreement": "The slab's 4 methods with dispersion span 0.17 eV, or 18% of r²SCAN+rVV10's value.", "zero_point_term_to_add_eV": {"r²SCAN+rVV10": -0.01}}, {"quantity": "reverse barrier", "definition": "The energy of the saddle less that of the path's end.", "eV": {"r²SCAN+rVV10": 0.93, "HSE06-D3(BJ)": 0.97, "rev-vdW-DF2": 0.9, "RPBE": 1.02, "ωB97M-V": 0.95}, "agreement": "The slab's 4 methods with dispersion span 0.07 eV, or 8% of r²SCAN+rVV10's value.", "zero_point_term_to_add_eV": {"r²SCAN+rVV10": -0.01}}, {"quantity": "reaction energy", "definition": "The energy of the path's end less that of the surface before the step. It's negative where the step releases energy. The product is the minimum in which this path ends, and may not be the lowest.", "eV": {"r²SCAN+rVV10": 0.0, "HSE06-D3(BJ)": 0.13, "rev-vdW-DF2": 0.08, "RPBE": 0.32, "ωB97M-V": 0.04}, "agreement": "The slab's 4 methods with dispersion span 0.13 eV.", "zero_point_term_to_add_eV": {"r²SCAN+rVV10": 0.0}}, {"quantity": "reaction energy to the lowest product found", "definition": "The same equation's energy, to the lowest product of a separate search over sites and conformers, which a learned potential proposed and DFT relaxed. No path to that product was calculated. This case's series take this value. Its route or site, before it relaxed: towards a Ti atom bonded to one Cl and five O, with the Mo brought to an O atom bonded to two Ti. In it O144 is bonded to Mo145 and Ti138; Mo145 is bonded to O146, O144, O147 and O139; Cl148 is bonded to Ti120 and Ti138.", "eV": {"r²SCAN+rVV10": -0.21, "HSE06-D3(BJ)": -0.24, "rev-vdW-DF2": -0.14, "RPBE": 0.07, "ωB97M-V": -0.16}, "agreement": "The slab's 4 methods with dispersion agree on the sign, and span 0.10 eV, or 48% of r²SCAN+rVV10's value. RPBE, without dispersion, has the opposite sign to r²SCAN+rVV10."}], "rate_constants": {"about": "log₁₀ of rates in s⁻¹ over one saddle at one site, by harmonic transition-state theory. Each takes its method's energies, and r²SCAN+rVV10's quantum vibrations of the atoms that the zero-point terms cover, with those under 50 cm⁻¹ raised to that. The spread is that of the methods with dispersion. It isn't the whole error, since tunnelling, other paths, anharmonic motion and the other atoms' entropy are left out. None is given where a barrier is too low for the theory, or from a molecule that the method binds by under 3kT. They haven't been checked against measurements, and aren't rates of growth or etching.", "tables": [{"of": "From the surface before the step over the saddle.", "rates": [{"celsius": 100, "log10_per_second": {"r²SCAN+rVV10": -0.5, "HSE06-D3(BJ)": -2.7, "rev-vdW-DF2": -1.1, "RPBE": -5.9, "ωB97M-V": -1.3}, "spread_in_decades": 2.2}, {"celsius": 200, "log10_per_second": {"r²SCAN+rVV10": 2.2, "HSE06-D3(BJ)": 0.4, "rev-vdW-DF2": 1.6, "RPBE": -2.1, "ωB97M-V": 1.6}, "spread_in_decades": 1.8}, {"celsius": 300, "log10_per_second": {"r²SCAN+rVV10": 3.9, "HSE06-D3(BJ)": 2.5, "rev-vdW-DF2": 3.5, "RPBE": 0.3, "ωB97M-V": 3.4}, "spread_in_decades": 1.4}, {"celsius": 400, "log10_per_second": {"r²SCAN+rVV10": 5.1, "HSE06-D3(BJ)": 3.9, "rev-vdW-DF2": 4.7, "RPBE": 2.1, "ωB97M-V": 4.7}, "spread_in_decades": 1.2}]}, {"of": "Backwards from the path's end over the saddle.", "rates": [{"celsius": 100, "log10_per_second": {"r²SCAN+rVV10": 0.0, "HSE06-D3(BJ)": -0.5, "rev-vdW-DF2": 0.4, "RPBE": -1.2, "ωB97M-V": -0.3}, "spread_in_decades": 0.9}, {"celsius": 200, "log10_per_second": {"r²SCAN+rVV10": 2.6, "HSE06-D3(BJ)": 2.3, "rev-vdW-DF2": 3.0, "RPBE": 1.7, "ωB97M-V": 2.4}, "spread_in_decades": 0.7}, {"celsius": 300, "log10_per_second": {"r²SCAN+rVV10": 4.4, "HSE06-D3(BJ)": 4.1, "rev-vdW-DF2": 4.7, "RPBE": 3.6, "ωB97M-V": 4.2}, "spread_in_decades": 0.6}, {"celsius": 400, "log10_per_second": {"r²SCAN+rVV10": 5.6, "HSE06-D3(BJ)": 5.3, "rev-vdW-DF2": 5.8, "RPBE": 4.9, "ωB97M-V": 5.4}, "spread_in_decades": 0.5}]}]}, "notes": ["HSE06-D3(BJ)'s values are less sure, since the program warned of the path's end (dispersion reference change)."], "states": {"about": "All of these are r²SCAN+rVV10's, unless a key names another method. An atom's number is its place in the cell, and a bonded neighbour is any atom within about 1.3 times the sum of the covalent radii, which at a saddle can be a mere contact. Energies count from the surface before the step, with any arriving gas far away. An imaginary wavenumber is from DFT's curvature along a direction that the optimiser's model gave, so its size is a lower limit. A slab's gap and edges are those of the whole thin slab at its k-points, surface states and underside included, so they aren't the material's own. The dipole is the whole cell's, and is positive where its positive end is on top.", "in_order": [{"state": "the surface before the step", "is": "a minimum", "energy_eV": 0.0, "lengths_Å": {"Mo145–Cl148": 2.3, "Mo145–O121": 3.4}, "bonded_neighbours_Å": {"O121": "Ti118 1.91, Ti115 1.93, Ti138 2.08", "Mo145": "O147 1.67, O146 1.75, O139 1.82, Cl148 2.30", "Cl148": "Mo145 2.30, Ti135 2.88"}, "bader_charges_e": {"O121": -1.2, "Mo145": 2.61, "Cl148": -0.52}, "gap_eV": {"r²SCAN+rVV10": 2.49, "HSE06-D3(BJ)": 3.49}, "band_edges_from_the_vacuum_eV": {"r²SCAN+rVV10": {"highest_filled": -7.96, "lowest_empty": -5.47}, "HSE06-D3(BJ)": {"highest_filled": -8.56, "lowest_empty": -5.07}}, "dipole_e_Å": -0.34}, {"state": "the path's start", "is": "a minimum", "energy_eV": 0.0, "lengths_Å": {"Mo145–Cl148": 2.3, "Mo145–O121": 3.4}}, {"state": "the saddle", "is": "a saddle", "energy_eV": 0.93, "lengths_Å": {"Mo145–Cl148": 2.72, "Mo145–O121": 2.62}, "imaginary_wavenumber_per_cm": 120, "bonded_neighbours_Å": {"O121": "Ti118 1.88, Ti115 1.98, Ti138 2.13", "Mo145": "O147 1.66, O146 1.76, O139 1.89, O142 2.02, Cl148 2.72", "Cl148": "Mo145 2.72, Ti135 2.92"}, "bader_charges_e": {"O121": -1.22, "Mo145": 2.69, "Cl148": -0.64}, "gap_eV": {"r²SCAN+rVV10": 1.75, "HSE06-D3(BJ)": 2.77}, "dipole_e_Å": -0.68, "other_bonds_since_the_reactants": "O142–Mo145 formed"}, {"state": "the path's end", "is": "a minimum", "energy_eV": 0.0, "lengths_Å": {"Mo145–Cl148": 4.22, "Mo145–O121": 2.47}, "bonded_neighbours_Å": {"O121": "Ti118 1.90, Ti115 2.00, Ti138 2.15, Mo145 2.47", "Mo145": "O147 1.67, O146 1.75, O139 1.85, O142 1.91, O121 2.47", "Cl148": "Ti135 2.23"}, "bader_charges_e": {"O121": -1.25, "Mo145": 2.71, "Cl148": -0.54}, "gap_eV": {"r²SCAN+rVV10": 2.42, "HSE06-D3(BJ)": 3.4}, "dipole_e_Å": -0.6, "other_bonds_since_the_reactants": "O142–Mo145 formed"}]}, "structures": {"about": "Positions in Å of the reacting groups and the atoms that hold them, with the vacuum along +z. The slab is periodic in its plane, so two bonded atoms may be printed a cell apart. The minima and saddles are r²SCAN+rVV10's.", "the path's start": "Ti115 1.88 3.95 17.13; Ti118 -1.87 3.89 17.36; O121 -0.01 4.32 17.29; Ti135 3.79 6.23 18.02; Ti138 -0.03 6.21 18.15; O139 1.76 3.01 18.98; O142 -1.84 2.72 18.78; Mo145 1.55 4.23 20.31; O146 0.14 5.23 20.04; O147 1.24 3.39 21.72; Cl148 3.53 5.30 20.73", "the saddle": "Ti115 1.92 3.92 17.14; Ti118 -1.85 4.01 17.22; O121 -0.01 4.31 17.33; Ti135 3.69 6.20 18.12; Ti138 0.00 6.30 18.09; O139 1.52 2.77 18.75; O142 -1.39 2.80 18.91; Mo145 0.21 3.61 19.84; O146 -0.28 5.30 19.87; O147 0.06 2.97 21.37; Cl148 2.58 4.80 20.43", "the path's end": "Ti115 1.94 3.95 17.18; Ti118 -1.90 4.01 17.15; O121 -0.03 4.24 17.39; Ti135 3.75 6.16 18.38; Ti138 0.02 6.25 18.15; O139 1.57 2.88 18.91; O142 -1.63 2.76 18.88; Mo145 -0.03 3.38 19.70; O146 -0.06 5.12 19.92; O147 -0.07 2.71 21.23; Cl148 3.67 5.27 20.43"}, "run_times": ["search for the lowest product with the learned potential PET-MAD and D3(BJ), 2 runs (149 atoms): 685 to 766 s each on 16 vCPUs (AMD EPYC).", "first guesses at the step's saddles with the learned potential PET-MAD and D3(BJ), 2 runs (149 atoms): 667 to 714 s each on 16 vCPUs (AMD EPYC, Intel Xeon).", "relaxations with a learned potential, and not DFT, 2 runs (149 atoms): 24 to 47 s each on one shared H100.", "checks of the proposed structures with the learned potential PET-MAD and D3(BJ), 3 runs (149 atoms): 29 to 165 s each on 8 vCPUs (AMD EPYC, Intel Xeon).", "r²SCAN+rVV10 relaxation in our DFT code, with the learned potential PET-MAD choosing the steps, 9 runs (144 to 149 atoms): 38 to 142 s each on 16 vCPUs (AMD EPYC, Intel Xeon).", "r²SCAN+rVV10 single point in our DFT code, with a search for lower electronic states, 12 runs (144 to 149 atoms): 80 to 200 s each on 16 vCPUs (AMD EPYC, Intel Xeon).", "r²SCAN+rVV10 relaxation of a molecule in our DFT code, with the learned potential PET-MAD choosing the steps (5 atoms): 17 s on 8 vCPUs (AMD EPYC).", "r²SCAN+rVV10 single point of a molecule in our DFT code, with a search for lower electronic states (5 atoms): 25 s on 8 vCPUs (AMD EPYC).", "search for the step's paths with the learned potential PET-MAD and D3(BJ) (149 atoms): 4,753 s on 16 vCPUs (Intel Xeon).", "searches for saddles and their ends with a learned potential, and not DFT, 3 runs (149 atoms): 20 to 200 s each on one shared H100.", "turning groups about their bonds, with no energies: 2 s on 4 vCPUs (Intel Xeon).", "r²SCAN+rVV10 search for saddles and their ends in our DFT code, with the learned potential PET-MAD choosing the steps (149 atoms): 1,221 s on 16 vCPUs (Intel Xeon).", "rev-vdW-DF2 single point in our DFT code, with a search for lower electronic states, 2 runs (149 atoms): 62 to 76 s each on 16 vCPUs (AMD EPYC).", "RPBE single point in our DFT code, with a search for lower electronic states, 2 runs (149 atoms): 37 to 108 s each on 16 vCPUs (AMD EPYC, Intel Xeon).", "HSE06-D3(BJ) single point in our DFT code, with a search for lower electronic states, 2 runs (149 atoms): 477 to 876 s each on 16 vCPUs (AMD EPYC, Intel Xeon).", "ωB97M-V single point in our DFT code, with a search for lower electronic states, 2 runs (149 atoms): 2,446 to 3,378 s each on 16 vCPUs (AMD EPYC 9755, Intel Xeon).", "rev-vdW-DF2 single points on 2 structures in our DFT code, with a search for lower electronic states (149 atoms): 212 s on 16 vCPUs (AMD EPYC 9755).", "RPBE single points on 2 structures in our DFT code, with a search for lower electronic states (149 atoms): 95 s on 16 vCPUs (AMD EPYC).", "HSE06-D3(BJ) single points on 2 structures in our DFT code, with a search for lower electronic states (149 atoms): 830 s on 16 vCPUs (AMD EPYC).", "ωB97M-V single points on 2 structures in our DFT code, with a search for lower electronic states (149 atoms): 3,731 s on 16 vCPUs (Intel Xeon).", "r²SCAN+rVV10 force constants by finite differences in our DFT code, 3 runs (149 atoms): 519 to 1,289 s each on 16 vCPUs (AMD EPYC, AMD EPYC 9755)."]}